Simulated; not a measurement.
{"formula": "Sb2OSe2", "space_group": "C2/m", "property": "refractive index and optical absorption", "method": {"name": "r²SCAN+rVV10 by independent particles, moved to HSE06's gap, without excitons, local fields, phonons or spin–orbit coupling", "program": "dft", "known_error": "In our tests on 54 crystals with direct gaps over 1.2 eV, it missed the refractive index measured below the gap by 3% on average, while Abbe numbers were about a quarter too high, and absorption near the edge was often only half the measured."}, "notes": ["Local fields would lower the index and the absorption most for light polarised perpendicular to its layers. In our tests on four layered semiconductors, that index less the one within the layers was 0.2 to 0.6 too high, so a large birefringence may be half the real one, and a small one many times too small or of the wrong sign. If p, d or f levels of Sb form a band edge, spin–orbit coupling mixes them, which can brighten a weak or forbidden transition, though not one that parity forbids, and can shrink the spread between polarisations.", "The onsets share the error of HSE06's gap. In our tests on 150 semiconductors to which it gave 1 to 4 eV, HSE06 missed the measured gap by 0.3 eV on average, and was up to about 1 eV too narrow in ionic ones.", "Coordinates of k are in the reciprocal axes of the conventional cell.", "The remaining notes are on the crystal's structure and ground state.", "Without spin–orbit coupling, a narrow gap in r²SCAN+rVV10 of a compound of Sb, Te, Hg or Tl can be too wide as well as too narrow."], "caution": "Some of these results are doubtful; see the notes after them.", "structure": {"cell": {"a": 11.375, "b": 4.106, "c": 10.528, "beta": 103.53}, "sites": [["Sb", "4i", 0.1144, 0, 0.3786], ["Sb", "4i", 0.2009, 0, 0.8713], ["O", "4i", 0.2587, 0, 0.0677], ["Se", "4i", 0.3462, 0, 0.413], ["Se", "4i", 0.413, 0, 0.8119]], "relaxed_in": "r²SCAN+rVV10", "starting_structure": "a calculated one, made by putting other elements into a structure from the Materials Project or the Crystallography Open Database and relaxing it with the learned potential PET-OMat"}, "values": {"refractive_index_at_long_wavelengths": 3.26, "electronic_permittivity": 10.6, "refractive_index_at_589_nm": 3.88, "refractive_index_at_589_nm_by_polarisation": {"at 15° from a": 3.54, "at 28° from c": 3.96, "along b": 4.11}, "birefringence_at_long_wavelengths": 0.351, "birefringence_at_589_nm": 0.577, "abbe_number": null, "onset_of_direct_absorption_at_1_per_μm_eV": 1.55, "onset_above_band_gap_eV": 0.12, "onset_of_direct_absorption_at_10_per_μm_eV": 2.38, "direct_absorption_at_589_nm_per_μm": 3.2, "efficiency_of_an_ideal_solar_cell_0.5_μm_thick_by_direct_absorption_percent": 27.3}, "ground_state": {"method": "r²SCAN+rVV10", "program": "dft", "energy_above_hull_meV_per_atom": 6, "magnetic_order": "none"}, "notes_on_the_results": {"notes": ["Every transition is moved up by 0.37 eV, which makes the least direct gap 1.53 eV, as in HSE06. The band gap in HSE06 is 1.42 eV, and without phonons nothing is absorbed between the two.", "The transition across r²SCAN+rVV10's least direct gap, at the zone-boundary point k = (1, 0, −0.5), is weak: its Kane energy 2|p|²/m is 0.80 eV, as a mean over polarisations. The first transition at that point whose mean Kane energy is 1 eV or more lies 0.71 eV higher.", "Some polarisation reaches 1 per μm at 1.53 eV, and at 1.75 eV all of them do, a spread of 0.22 eV. The first polarisation lies at 32° from a and the last at 44° from c, 89° apart.", "Up to 9 eV, the mean ε₂, smoothed, has a peak of 21 at 3.8 eV.", "Light of 589 nm lies above the direct gap, so the index there is the real part of a complex one, which we haven't tested and which can change fast with the wavelength. The mean index rises by 0.5760 from 656 to 486 nm, for an Abbe number of 5.0, which doesn't count, since the crystal absorbs at or near those wavelengths.", "Sunlight (AM1.5G) offers 32.0 mA/cm² above the band gap of 1.42 eV, of which a film 500 nm thick on a mirror, with no reflection at its front, absorbs 26.5 by direct transitions. With only the radiative loss of a perfect absorber with that gap, a film's efficiency would be 27.3%.", "Spin–orbit coupling, which is left out, narrows the least direct gap by 0.07 eV, and may move the onsets by as much."]}, "run_times": {"this_property": ["HSE06 single point with band energies (10 atoms, 80 k-points, bands at 6 k-points): 42 s on 16 vCPUs (AMD EPYC).", "r²SCAN+rVV10 single point with independent-particle optics, 2 runs (10 atoms, 80 k-points): 31 s (1 k-point for the optics, 16 empty bands) and 6.6 min (45 empty bands) on 4 vCPUs (AMD EPYC).", "Together these used 40 vCPU-minutes."]}}